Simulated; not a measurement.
{"formula": "LaRhIrSnP", "space_group": "P4/nmm", "property": "relaxed structure and formation energy", "method": {"name": "r²SCAN", "program": "dft", "known_error": "On compounds other than oxides and halides in our tests, it missed measured formation enthalpies by 0.06 eV per atom and volumes by 1.6% on average. Its competing phases and elements may have used any of our builds. Put on one zero, their energies agreed within 0.13 meV per atom in nine of ten, but about one magnetic run in fifty ended in another state."}, "notes": ["A learned potential took the relaxation's first steps, and DFT finished it. No distortion of lower symmetry was looked for, except any that an order of spins or orbitals brings, so the crystal may be unstable against one.", "The values with spin–orbit coupling rest on a further run, with no atom moved. All the others leave it out.", "The hull is built from a list of measured and predicted phases of these elements, in the same method. Most of those were relaxed by a learned potential and then loosely by DFT, which in a few left the potential's cell as it was.", "In our tests the cohesive energies of 22 transition metals missed by 0.4 eV per atom on average, and a compound carries its elements' errors in proportion.", "The states at the Fermi level are averaged over about 0.1 eV.", "Our list of phases has no other structure of this formula, so none was compared.", "r²SCAN puts grey tin, the reference for Sn, about 0.1 eV per atom too far below white tin, the metal (against the real difference in Mehl et al., arXiv:2010.07168). So a metal's formation energy can be about 0.1 eV too high for each Sn atom, as our fit to measured intermetallics also finds, with a wide scatter. That changes its energy above the hull only where elemental Sn is a competing phase."], "structure": {"origin_choice": 2, "cell": {"a": 4.408, "c": 10.089}, "sites": [["La", "2c", 0.25, 0.25, 0.2748], ["Rh", "2c", 0.25, 0.25, 0.591], ["Ir", "2a", 0.75, 0.25, 0], ["Sn", "2c", 0.25, 0.25, 0.8573], ["P", "2b", 0.75, 0.25, 0.5]], "relaxed_in": "r²SCAN", "before_relaxation": {"source": "a calculated one from the Open Quantum Materials Database", "space_group": "P4/nmm", "origin_choice": 2, "cell": {"a": 4.422, "c": 10.155}, "sites": [["La", "2c", 0.25, 0.25, 0.2753], ["Rh", "2c", 0.25, 0.25, 0.5916], ["Ir", "2a", 0.75, 0.25, 0], ["Sn", "2c", 0.25, 0.25, 0.856], ["P", "2b", 0.75, 0.25, 0.5]]}}, "values": {"formation_energy_eV_per_atom": -0.953, "energy_above_hull_meV_per_atom": 59, "cohesive_energy_eV_per_atom": 5.58, "band_gap_eV": 0.0, "states_at_fermi_level_per_eV_per_atom": 0.36, "unenhanced_sommerfeld_coefficient_mJ_per_K2_per_mol_of_atoms": 0.84, "density_g_per_cm3": 9.89, "volume_Å3_per_atom": 19.6, "magnetic_order": "none", "formation_energy_with_spin_orbit_eV_per_atom": -0.945, "band_gap_with_spin_orbit_eV": 0.0, "states_at_fermi_level_with_spin_orbit_per_eV_per_atom": 0.35, "dimensions_of_bonding": 3, "is_polar": false, "nearest_neighbours_Å": {"Rh–P": 2.39, "Ir–Sn": 2.63, "La–P": 3.17}, "neighbours": {"La": "4 P at 3.17 Å, 5 Rh (1 at 3.19 and 4 at 3.40 Å), 4 Sn at 3.39 Å and 4 Ir at 3.54 Å", "Rh": "4 P at 2.39 Å, 1 Sn at 2.69 Å and 5 La (1 at 3.19 and 4 at 3.40 Å)", "Ir": "4 Sn at 2.63 Å, 4 Ir at 3.12 Å and 4 La at 3.54 Å", "Sn": "4 Ir at 2.63 Å, 1 Rh at 2.69 Å and 4 La at 3.39 Å", "P": "4 Rh at 2.39 Å and 4 La at 3.17 Å [PRh₄La₄ triangular dodecahedron]"}, "shortest_distances_of_other_pairs_Å": {"Rh–Rh": 3.62}, "lowest_mixture_of_other_formulas": [{"formula": "LaIrP", "space_group": "P2_13", "share_of_atoms": 0.6, "formation_energy_eV_per_atom": -1.361, "structure_is_from": "Alexandria"}, {"formula": "RhSn", "space_group": "Pnma", "share_of_atoms": 0.4, "formation_energy_eV_per_atom": -0.488, "structure_is_by_analogy": true}], "energy_above_that_mixture_meV_per_atom": 59}, "notes_on_the_results": {"notes": ["Through its 4 P, La shares a face with 1 Rh, edges with 4 La and 4 Rh, and corners with 4 La (La–P–La 88°) and 4 Rh. Through its 4 P, Rh shares a face with 1 La, edges with 4 La and 4 Rh, and corners with 4 La and 4 Rh (Rh–P–Rh 135°). That count leaves out Ir and Sn.", "The formation energy is relative to double hcp La, fcc Rh, fcc Ir, grey Sn and black P (measured enthalpies usually start from red P or else from white P, which lies higher).", "The RhSn in the mixture lies 27 meV per atom below a measured form, which is in space group P2_13 (COD 1538742).", "No lower state came from starting with parallel or opposed spins."]}, "run_times": {"relaxation_and_ground_state": ["The learned potential PET-MAD, first guess at the structure, which DFT may not use (10 atoms): 12 s on 4 vCPUs (AMD EPYC).", "r²SCAN single point, 9 runs (10 atoms): from 11 s (192 k-points, light settings) to 32 s (192 k-points, spin-polarised, light settings) on 4 vCPUs (Intel Xeon), summing to 2.9 min.", "r²SCAN single point, 3 runs (20 atoms, spin-polarised, light settings): from 21 s (100 k-points) to 28 s (96 k-points) on 16 vCPUs (Intel Xeon), summing to 74 s.", "r²SCAN relaxation (10 atoms, 196 k-points, 6 steps): 28 s on 4 vCPUs (Intel Xeon).", "r²SCAN relaxation (10 atoms, 432 k-points, 5 steps): 12 s on 16 vCPUs (Intel Xeon).", "r²SCAN single point with band energies (10 atoms, 256 k-points, bands at 115 k-points): 12 s on 16 vCPUs (Intel Xeon).", "r²SCAN single point with density of states (10 atoms, 147 k-points, 1,176-point k-mesh for the density of states): 10 s on 16 vCPUs (Intel Xeon).", "r²SCAN+SOC single point with density of states (10 atoms, 147 k-points, 1,176-point k-mesh for the density of states): 35 s on 16 vCPUs (Intel Xeon).", "Together these used 53 vCPU-minutes."]}}